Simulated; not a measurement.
{"material": "amorphous SiO₂/largely crystalline HfO₂ with an oxide layer of 50% Be and 50% Ra", "family": "dipole layers between amorphous silica and largely crystalline hafnia", "design": {"dopant": "Ra", "codopant": "Be", "share": 50}, "added_cations_1e14_per_cm2": {"Be": 3.63, "Ra": 3.63}, "method": "Learned potentials made this structure. NEP89 quenched the two films, and PET-MAD relaxed them, and then, with every mass set to 25 u, melted the middle of the stack at 5000 K, held it at 3200 K for 4.5 ps, cooled it to 1400 K in 9 ps and then to 100 K, and relaxed it. r²SCAN at 500 eV (PAW, Γ point, dipole correction) then relaxed it for up to 12 steps, towards 0.12 eV/Å. Atoms tagged 0 stayed where the potentials put them, and those tagged 2 moved as one body. The undoped stacks' and crystalline oxides' values were calculated beforehand in the DFT code, with the same PAW files. A threshold shift is the vacuum step of a blank, which is the same stack with a layer of HfO₂, less this stack's.", "check_against_measurements": "This method missed its check: for six elements, differences between mean shifts were 0.32 V off, where 0.25 was allowed and predicting no change gives 0.44. That supports a large change's direction, and not its size. The other quantities are unchecked. No measured shift was compared for Be. No measured shift was compared for Ra.", "limits": "There is no silicon channel, gate metal or fixed charge, and the layer was put at the interface by hand. The potentials have no explicit long-range electrostatics. PET-MAD's energies favour large dipoles more than r²SCAN's do, so it probably exaggerates differences between layers. The slab's free faces can set its gap. The melt's height is fixed by an assumed volume for each oxide, which the added thickness mostly repeats.", "note": "This is one small glass. Its step scatters from glass to glass by 0.6 to 1.2 V, depending on the layer, so only the mean of many is a prediction. A state's shares are as the DFT code divides it among the atoms, and another division would give other shares.", "zero_of_the_shifts": "The blank only adds HfO₂ to HfO₂, which should shift nothing, yet its vacuum step lies 0.26 ± 0.05 V from that of the stack with no layer, for an unknown cause. So the zero of these shifts is unsure by about that much, and those from the blank were mostly more negative than the measured ones.", "threshold_shift_of_all_cells_V": {"mean": -0.628, "standard_error": 0.077, "cells": 128, "mean_from_the_stack_with_no_layer": -0.363}, "r2SCAN": {"vacuum_step_hafnia_less_silica_eV": -0.91, "slab_gap_eV": 3.97, "highest_filled_state_shares": {"O": 0.93, "Si": 0.01, "Hf": 0.02, "Ra": 0.03, "Be": 0.02}, "lowest_empty_state_shares": {"O": 0.4, "Si": 0.0, "Hf": 0.6, "Ra": 0.0, "Be": 0.0}, "threshold_shift_V": -0.479, "largest_force_left_eV_per_angstrom": 1.061, "dopants": {"Be": {"effective_coordination_number": 3.24, "oxygen_bond_angstrom": 1.6, "share_of_its_oxygens_on_Si": 0.45, "share_of_its_oxygens_on_Hf": 0.45}, "Ra": {"effective_coordination_number": 7.79, "oxygen_bond_angstrom": 2.927, "share_of_its_oxygens_on_Si": 0.52, "share_of_its_oxygens_on_Hf": 0.52}}, "Si_O_Si_bridges": 44, "oxygens_on_one_Si": 8, "O_O_bonds": 0}, "structure_from_the_learned_potentials": {"cell_angstrom": [10.5, 10.5, 29.0], "elements": "O O O Si O O Si Si O O O O O O Si O O Si Si O O O Si O O Si Si Si Si O O O Si Si O O O O O O O O O Si O Si O O O O O O Si Si Si O Si O Si O Si O O Si O Si Si O O O O O O O Hf O O O Hf O O O Hf O O O O Hf Hf Hf O Hf Hf Hf O Hf Hf O Hf O Hf Hf O O O Hf Hf O O O O O Hf O O O Hf O O O Hf Hf O Hf O Hf Hf O O O O O O O O O Hf O O O O O O O Ra Be O Ra Be Be O Ra O Ra O O O O O Be", "tags": "0010101110110011100001100000111101010111100011001100110001111111000011002121222112111212221121211121112122122111121222122221211111122211222212121111111111111111", "positions_angstrom": [[1.993, 1.491, 8.961], [4.124, 2.274, 7.564], [1.922, 9.229, 12.41], [9.264, 4.665, 6.04], [8.55, 8.884, 10.173], [5.684, 2.677, 5.533], [4.766, 10.091, 9.606], [3.798, 4.14, 11.216], [8.236, 0.917, 10.414], [8.797, 4.752, 7.595], [7.453, 4.763, 15.007], [0.977, 5.747, 9.81], [2.145, 7.383, 8.024], [10.11, 0.345, 8.717], [6.438, 5.501, 10.506], [9.466, 9.372, 15.053], [3.496, 3.632, 9.74], [0.971, 0.713, 7.954], [4.201, 2.12, 5.959], [4.209, 0.537, 5.596], [8.827, 8.846, 6.05], [4.189, 2.876, 12.164], [8.69, 10.287, 9.328], [0.707, 1.694, 6.671], [6.186, 9.282, 6.029], [2.077, 8.446, 6.792], [9.853, 7.606, 6.36], [4.667, 9.713, 6.417], [4.826, 1.434, 11.757], [3.98, 0.318, 12.57], [7.655, 5.118, 11.541], [6.566, 4.555, 9.198], [0.854, 7.152, 8.989], [8.838, 4.015, 11.362], [7.365, 2.613, 7.664], [4.992, 5.234, 11.205], [4.688, 10.034, 8.006], [4.7, 1.14, 10.162], [1.063, 6.779, 12.312], [0.765, 8.267, 10.189], [3.595, 9.288, 10.411], [10.065, 7.369, 7.986], [2.804, 2.816, 5.386], [7.881, 3.848, 8.581], [6.114, 9.53, 10.267], [7.941, 1.273, 11.96], [1.689, 9.894, 7.396], [1.978, 3.761, 7.662], [10.262, 4.603, 11.85], [6.638, 7.007, 10.011], [3.549, 8.567, 6.116], [7.71, 10.076, 8.053], [3.499, 9.328, 12.048], [1.066, 5.443, 11.403], [2.926, 2.761, 8.531], [8.186, 3.61, 5.367], [1.425, 3.113, 6.277], [4.293, 8.207, 12.863], [7.115, 8.365, 10.786], [8.498, 0.389, 13.132], [6.168, 5.6, 15.492], [8.56, 2.756, 12.312], [6.35, 1.47, 12.229], [0.708, 8.324, 11.819], [9.304, 6.249, 5.623], [7.235, 2.443, 6.041], [7.643, 9.903, 6.442], [7.726, 0.898, 5.751], [8.873, 3.526, 9.824], [2.424, 4.696, 11.86], [0.268, 4.088, 5.707], [0.856, 7.983, 5.808], [8.364, 4.828, 23.581], [1.458, 3.093, 17.824], [1.82, 3.076, 23.205], [1.71, 8.451, 19.54], [8.362, 1.329, 23.576], [0.348, 10.077, 21.819], [9.734, 8.326, 22.106], [4.196, 1.361, 19.994], [9.46, 8.299, 19.981], [0.346, 3.078, 21.817], [5.4, 8.312, 18.092], [1.492, 6.555, 17.885], [9.442, 4.805, 19.909], [3.071, 10.083, 21.621], [4.25, 8.31, 19.961], [1.82, 10.076, 23.207], [1.82, 6.575, 23.2], [7.071, 6.576, 23.208], [4.101, 3.015, 17.983], [2.753, 3.078, 19.497], [4.486, 8.328, 22.103], [2.953, 10.057, 19.608], [3.114, 8.328, 23.573], [8.122, 10.066, 19.437], [8.222, 6.531, 19.531], [6.728, 10.168, 17.76], [7.067, 3.076, 23.205], [0.353, 1.022, 16.187], [8.061, 3.123, 19.488], [0.284, 4.838, 17.903], [0.672, 1.327, 23.633], [4.903, 4.634, 15.965], [3.115, 4.826, 23.571], [9.734, 1.326, 22.105], [0.121, 1.48, 18.102], [5.923, 8.33, 23.633], [5.596, 3.075, 21.815], [6.645, 3.073, 17.915], [9.444, 1.396, 19.918], [1.684, 4.808, 19.651], [5.483, 1.366, 18.295], [3.073, 6.578, 21.617], [0.329, 4.913, 15.977], [5.599, 6.578, 21.818], [4.482, 1.326, 22.105], [0.673, 4.829, 23.631], [6.49, 6.277, 17.01], [8.322, 10.077, 21.622], [7.07, 10.077, 23.205], [9.732, 4.827, 22.106], [8.365, 8.326, 23.579], [5.371, 4.759, 18.108], [0.674, 8.324, 23.631], [2.804, 6.537, 19.5], [0.226, 8.206, 18.193], [5.446, 1.168, 16.159], [5.716, 6.662, 14.366], [4.177, 10.094, 18.076], [7.011, 8.18, 19.319], [8.321, 6.577, 21.623], [0.349, 6.576, 21.811], [5.922, 4.826, 23.63], [6.966, 1.3, 19.705], [1.064, 8.929, 16.549], [4.485, 4.826, 22.101], [5.92, 1.326, 23.631], [3.068, 3.072, 21.618], [3.113, 1.328, 23.581], [4.2, 4.797, 19.885], [8.318, 3.08, 21.621], [9.406, 6.625, 17.879], [5.601, 10.078, 21.812], [3.045, 7.452, 15.375], [5.723, 7.663, 13.195], [9.88, 8.699, 12.558], [9.316, 6.618, 14.711], [9.273, 9.67, 13.592], [0.065, 9.984, 15.903], [6.904, 4.995, 19.482], [8.017, 2.314, 15.419], [4.184, 6.614, 18.0], [3.053, 2.6, 15.515], [9.342, 3.09, 17.879], [5.249, 8.789, 16.142], [9.636, 10.062, 18.09], [1.701, 1.125, 19.348], [6.965, 8.077, 12.357], [5.82, 10.187, 16.337]]}, "structure_after_r2SCAN": {"cell_angstrom": [10.5, 10.5, 29.0], "elements": "O O O Si O O Si Si O O O O O O Si O O Si Si O O O Si O O Si Si Si Si O O O Si Si O O O O O O O O O Si O Si O O O O O O Si Si Si O Si O Si O Si O O Si O Si Si O O O O O O O Hf O O O Hf O O O Hf O O O O Hf Hf Hf O Hf Hf Hf O Hf Hf O Hf O Hf Hf O O O Hf Hf O O O O O Hf O O O Hf O O O Hf Hf O Hf O Hf Hf O O O O O O O O O Hf O O O O O O O Ra Be O Ra Be Be O Ra O Ra O O O O O Be", "tags": "0010101110110011100001100000111101010111100011001100110001111111000011002121222112111212221121211121112122122111121222122221211111122211222212121111111111111111", "positions_angstrom": [[1.993, 1.491, 8.961], [4.124, 2.274, 7.564], [2.089, 9.258, 12.352], [9.264, 4.665, 6.04], [8.596, 8.936, 10.217], [5.684, 2.677, 5.533], [4.829, 10.066, 9.609], [3.752, 4.15, 11.222], [8.175, 1.021, 10.214], [8.797, 4.752, 7.595], [7.778, 4.526, 14.374], [0.978, 5.755, 9.809], [2.145, 7.383, 8.024], [10.11, 0.345, 8.717], [6.415, 5.51, 10.524], [9.075, 9.696, 14.974], [3.43, 3.593, 9.774], [0.971, 0.713, 7.954], [4.201, 2.12, 5.959], [4.209, 0.537, 5.596], [8.827, 8.846, 6.05], [4.088, 2.866, 12.154], [8.689, 10.294, 9.312], [0.707, 1.694, 6.671], [6.186, 9.282, 6.029], [2.077, 8.446, 6.792], [9.853, 7.606, 6.36], [4.667, 9.713, 6.417], [4.852, 1.527, 11.622], [4.199, 0.327, 12.494], [7.58, 5.003, 11.545], [6.586, 4.617, 9.17], [0.854, 7.152, 8.989], [8.851, 4.029, 11.347], [7.365, 2.613, 7.664], [4.927, 5.235, 11.117], [4.688, 10.034, 8.006], [4.654, 1.14, 10.063], [1.105, 6.846, 12.304], [0.802, 8.283, 10.178], [3.745, 9.178, 10.445], [10.065, 7.369, 7.986], [2.804, 2.816, 5.386], [7.881, 3.848, 8.581], [6.19, 9.594, 10.335], [7.888, 1.348, 11.752], [1.689, 9.894, 7.396], [1.978, 3.761, 7.662], [10.209, 4.741, 11.867], [6.687, 7.046, 10.16], [3.549, 8.567, 6.116], [7.71, 10.076, 8.053], [3.69, 9.29, 12.095], [1.054, 5.501, 11.408], [2.926, 2.761, 8.531], [8.186, 3.61, 5.367], [1.425, 3.113, 6.277], [4.473, 8.266, 13.024], [7.178, 8.418, 10.914], [8.226, 0.292, 12.824], [6.468, 5.236, 14.932], [8.771, 2.653, 12.167], [6.364, 1.835, 11.938], [0.814, 8.414, 11.815], [9.304, 6.249, 5.623], [7.235, 2.443, 6.041], [7.643, 9.903, 6.442], [7.726, 0.898, 5.751], [8.923, 3.58, 9.795], [2.405, 4.754, 11.886], [0.268, 4.088, 5.707], [0.856, 7.983, 5.808], [8.928, 4.384, 22.996], [2.033, 2.66, 17.253], [2.384, 2.631, 22.62], [2.295, 8.114, 18.808], [8.926, 0.885, 22.991], [0.912, 9.633, 21.234], [10.299, 7.882, 21.521], [4.846, 0.856, 19.384], [9.996, 7.858, 19.4], [0.91, 2.634, 21.232], [6.085, 7.866, 17.197], [2.025, 6.151, 17.324], [9.999, 4.375, 19.364], [3.635, 9.639, 21.036], [4.814, 7.877, 19.405], [2.384, 9.632, 22.622], [2.385, 6.131, 22.616], [7.635, 6.132, 22.624], [4.706, 2.518, 17.424], [3.334, 2.638, 18.907], [5.051, 7.884, 21.518], [3.671, 9.593, 18.972], [3.679, 7.884, 22.988], [8.693, 9.62, 18.879], [8.724, 6.097, 18.982], [7.43, 9.718, 17.222], [7.631, 2.632, 22.62], [0.893, 0.481, 15.732], [8.624, 2.705, 18.929], [0.84, 4.411, 17.348], [1.236, 0.883, 23.048], [5.322, 4.204, 15.489], [3.679, 4.382, 22.986], [10.298, 0.882, 21.52], [0.737, 1.055, 17.608], [6.487, 7.886, 23.048], [6.16, 2.631, 21.23], [7.231, 2.681, 17.365], [10.034, 0.943, 19.367], [2.287, 4.395, 19.04], [6.143, 0.895, 17.629], [3.637, 6.134, 21.032], [0.847, 4.591, 15.426], [6.163, 6.134, 21.234], [5.046, 0.882, 21.52], [1.238, 4.385, 23.046], [6.967, 5.938, 16.418], [8.886, 9.633, 21.037], [7.634, 9.632, 22.62], [10.296, 4.383, 21.521], [8.929, 7.882, 22.994], [5.892, 4.309, 17.548], [1.238, 7.88, 23.047], [3.396, 6.194, 18.887], [0.718, 7.738, 17.61], [6.351, 0.753, 15.568], [5.802, 6.363, 14.021], [4.789, 9.58, 17.321], [7.532, 7.708, 18.628], [8.885, 6.132, 21.038], [0.913, 6.132, 21.226], [6.486, 4.382, 23.045], [7.572, 0.872, 19.107], [0.885, 8.241, 15.71], [5.05, 4.382, 21.516], [6.485, 0.882, 23.047], [3.632, 2.628, 21.033], [3.677, 0.884, 22.996], [4.768, 4.378, 19.289], [8.882, 2.636, 21.036], [9.914, 6.14, 17.353], [6.165, 9.634, 21.228], [2.983, 6.356, 14.769], [5.971, 7.849, 13.636], [10.023, 8.832, 12.587], [9.336, 6.664, 14.486], [9.051, 9.663, 13.434], [0.051, 9.623, 15.611], [7.446, 4.565, 18.914], [8.732, 2.188, 14.973], [4.71, 6.272, 17.359], [3.617, 1.772, 15.071], [9.948, 2.674, 17.377], [6.429, 8.506, 15.212], [10.232, 9.641, 17.544], [2.35, 0.687, 18.771], [7.143, 8.164, 12.491], [7.12, 9.854, 15.59]]}, "run_times": ["melt and quench of 2 cells with the learned potential PET-MAD, 64 runs (160 atoms): 2,158 to 6,108 s each on 4 vCPUs (AMD EPYC, Intel Xeon).", "r²SCAN relaxation, 128 runs (160 atoms): 242 to 1,417 s each on 16 vCPUs (AMD EPYC, Intel Xeon).", "HSE06 single point, 4 runs (160 atoms): 644 to 973 s each on 16 vCPUs (AMD EPYC, Intel Xeon)."]}